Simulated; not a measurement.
{"formula": "La2Cu2O5", "space_group": "Pbam", "property": "electric field gradients and quadrupole couplings", "method": {"name": "r²SCAN", "program": "dft", "known_error": "In our tests on 74 crystals, none a known magnet or with a U, 83 quadrupole couplings lay typically 10% from the measured ones, but small ones can be far off, and in four salts with nearly degenerate d orbitals Fe's Mössbauer splittings were mostly 1.6 to 3 times too large."}, "notes": ["The gradients are for atoms at rest. Vzz is the tensor's principal value of largest size. A coupling is the size of eQVzz/h, for the isotope's tabulated quadrupole moment Q (Stone, IAEA, INDC(NDS)-0833, 2021). A site's number counts its element's sites in the structure's order.", "The gradients are those of the magnetic state, whose order, uneven filling of the orbitals or slight distortion can give a site a gradient or an asymmetry that the structure's symmetry forbids. Where it makes a site's atoms differ, the largest is given. An NQR line leaves out the hyperfine field of that order, which would split it.", "The remaining notes are on the crystal's structure and ground state.", "r²SCAN can choose the wrong magnetic order, or give one to a crystal that really has none."], "caution": "The crystal's structure or ground state is in some doubt; see the notes after the results.", "values": {"sites": {"La": {"Vzz_1e21_V_per_m2": 13.2, "asymmetry": 0.28, "isotope": "139La", "quadrupole_coupling_size_MHz": 66.0, "highest_NQR_line_MHz": 14.0}, "Cu": {"Vzz_1e21_V_per_m2": -5.87, "asymmetry": 0.18, "Vzz_axis": "at 89° to its shortest bond (to O)", "isotope": "63Cu", "quadrupole_coupling_size_MHz": 31.2, "highest_NQR_line_MHz": 15.7}, "O1": {"Vzz_1e21_V_per_m2": 8.84, "asymmetry": 0.22, "isotope": "17O", "quadrupole_coupling_size_MHz": 5.47, "highest_NQR_line_MHz": 1.63}, "O2": {"Vzz_1e21_V_per_m2": 8.84, "asymmetry": 0.27, "isotope": "17O", "quadrupole_coupling_size_MHz": 5.47, "highest_NQR_line_MHz": 1.62}, "O3": {"Vzz_1e21_V_per_m2": 5.73, "asymmetry": 0.26, "isotope": "17O", "quadrupole_coupling_size_MHz": 3.55, "highest_NQR_line_MHz": 1.05}}}, "structure": {"cell": {"a": 5.472, "b": 10.504, "c": 3.883}, "sites": [["La", "4g", 0.193, 0.1382, 0], ["Cu", "4h", 0.2056, 0.3945, 0.5], ["O", "2b", 0, 0, 0.5], ["O", "4g", 0.2135, 0.3964, 0], ["O", "4h", 0.0768, 0.7113, 0.5]], "relaxed_in": "r²SCAN", "starting_structure": "a measured one from the Crystallography Open Database"}, "ground_state": {"method": "r²SCAN", "program": "dft", "energy_above_hull_meV_per_atom": 13, "magnetic_order": "antiferromagnetic"}, "notes_on_the_results": {"notes": ["By Löwdin's projections, Cu's d orbitals hold 9.33 electrons, and dxy + dx²−y² − (dxz + dyz)/2 − dz² is −0.46, with z along the axis of Vzz. These counts move charge from anions to cations, so they compare only between sites with like neighbours, and to about 0.03 electron. A positive imbalance makes Vzz more positive, but uneven p orbitals, which aren't counted, often outweigh it.", "The remaining notes are on the crystal's structure and ground state.", "Without a U, the gap in r²SCAN of a compound with moments on an open d shell can be several times too narrow."]}, "run_times": {"this_property": ["r²SCAN single point with electric field gradients (36 atoms, 96 k-points, spin-polarised): 47 s on 16 vCPUs (AMD EPYC).", "r²SCAN single point (36 atoms, 96 k-points, spin-polarised): 90 s on 16 vCPUs (AMD EPYC).", "Together these used 37 vCPU-minutes."]}}